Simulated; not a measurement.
{"material": "amorphous SiO₂/largely crystalline HfO₂ with an oxide layer of 75% Li and 25% Ba", "family": "dipole layers between amorphous silica and largely crystalline hafnia", "design": {"dopant": "Li", "codopant": "Ba", "share": 25}, "added_cations_1e14_per_cm2": {"Ba": 1.81, "Li": 5.44}, "method": "Learned potentials made this structure. NEP89 quenched the two films, and PET-MAD relaxed them, and then, with every mass set to 25 u, melted the middle of the stack at 5000 K, held it at 3200 K for 4.5 ps, cooled it to 1400 K in 9 ps and then to 100 K, and relaxed it. r²SCAN at 500 eV (PAW, Γ point, dipole correction) then relaxed it for up to 12 steps, towards 0.12 eV/Å. Atoms tagged 0 stayed where the potentials put them, and those tagged 2 moved as one body. The undoped stacks' and crystalline oxides' values were calculated beforehand in the DFT code, with the same PAW files. A threshold shift is the vacuum step of a blank, which is the same stack with a layer of HfO₂, less this stack's.", "check_against_measurements": "This method missed its check: for six elements, differences between mean shifts were 0.32 V off, where 0.25 was allowed and predicting no change gives 0.44. That supports a large change's direction, and not its size. The other quantities are unchecked. No measured shift was compared for Ba. No measured shift was compared for Li.", "limits": "There is no silicon channel, gate metal or fixed charge, and the layer was put at the interface by hand. The potentials have no explicit long-range electrostatics. PET-MAD's energies favour large dipoles more than r²SCAN's do, so it probably exaggerates differences between layers. The slab's free faces can set its gap. The melt's height is fixed by an assumed volume for each oxide, which the added thickness mostly repeats.", "note": "This is one small glass. Its step scatters from glass to glass by 0.6 to 1.2 V, depending on the layer, so only the mean of many is a prediction. A state's shares are as the DFT code divides it among the atoms, and another division would give other shares.", "zero_of_the_shifts": "The blank only adds HfO₂ to HfO₂, which should shift nothing, yet its vacuum step lies 0.26 ± 0.05 V from that of the stack with no layer, for an unknown cause. So the zero of these shifts is unsure by about that much, and those from the blank were mostly more negative than the measured ones.", "threshold_shift_of_all_cells_V": {"mean": -1.077, "standard_error": 0.077, "cells": 126, "mean_from_the_stack_with_no_layer": -0.805}, "r2SCAN": {"vacuum_step_hafnia_less_silica_eV": -0.31, "slab_gap_eV": 4.152, "highest_filled_state_shares": {"Si": 0.05, "O": 0.93, "Hf": 0.0, "Li": 0.01, "Ba": 0.0}, "lowest_empty_state_shares": {"Si": 0.0, "O": 0.4, "Hf": 0.6, "Li": 0.0, "Ba": 0.0}, "threshold_shift_V": -1.199, "largest_force_left_eV_per_angstrom": 0.056, "dopants": {"Ba": {"effective_coordination_number": 5.37, "oxygen_bond_angstrom": 2.663, "share_of_its_oxygens_on_Si": 0.9, "share_of_its_oxygens_on_Hf": 0.1}, "Li": {"effective_coordination_number": 2.95, "oxygen_bond_angstrom": 1.914, "share_of_its_oxygens_on_Si": 0.62, "share_of_its_oxygens_on_Hf": 0.56}}, "Si_O_Si_bridges": 40, "oxygens_on_one_Si": 16, "O_O_bonds": 0}, "structure_from_the_learned_potentials": {"cell_angstrom": [10.5, 10.5, 28.0], "elements": "Si O O O O O O Si O Si O O Si O Si Si O O O O O O O Si O Si Si Si O Si O O Si O Si O O O Si Si O O O O O O Si Si O O O O O O Si Si O O O O O Si Si O O O O Si O Si O Si O Hf Hf O Hf Hf Hf O O Hf Hf O O Hf Hf O Hf O O O O O O O Hf O Hf Hf O O O Hf O O O O O O Hf O O Hf O O O Hf O O O Hf O O O Hf O Hf O O O O O O O Hf Hf O Hf Hf O O O O O Li Li Li O Li Ba Li O Li O O Ba", "tags": "0001010101010001011001101010100111000001011010011110001100101100101111101222212122212212112121222111122122112211111112222221122111212121122121111111111111111", "positions_angstrom": [[4.192, 7.309, 6.271], [10.113, 2.678, 6.947], [5.676, 0.878, 5.149], [1.156, 4.063, 12.397], [7.445, 2.252, 6.655], [3.722, 4.823, 12.306], [2.158, 2.069, 6.426], [5.926, 9.643, 11.262], [2.629, 6.923, 6.044], [2.289, 4.643, 15.347], [1.363, 6.406, 8.372], [1.879, 6.329, 11.268], [7.486, 5.762, 8.606], [6.693, 7.176, 8.493], [5.198, 10.013, 5.968], [8.444, 0.207, 9.839], [8.448, 8.192, 6.405], [7.562, 5.057, 10.008], [9.037, 7.857, 12.378], [10.499, 6.681, 6.004], [5.989, 3.708, 5.281], [3.574, 2.826, 10.522], [0.008, 7.697, 10.231], [3.377, 1.341, 7.222], [0.818, 9.067, 12.454], [1.363, 6.176, 6.744], [0.706, 9.907, 13.861], [5.959, 2.256, 6.032], [4.901, 0.057, 12.11], [1.162, 3.162, 7.107], [6.44, 9.789, 6.99], [0.953, 2.198, 10.691], [0.852, 6.314, 9.956], [9.546, 10.149, 10.882], [8.837, 1.728, 7.252], [5.156, 6.067, 5.912], [8.263, 9.516, 8.808], [6.666, 4.734, 7.652], [5.213, 7.354, 9.109], [0.119, 3.575, 11.21], [4.788, 8.552, 5.365], [5.742, 3.233, 12.047], [4.833, 6.123, 9.997], [4.737, 2.256, 7.132], [1.078, 8.899, 15.156], [1.644, 3.34, 8.663], [6.424, 5.077, 6.058], [2.579, 8.806, 15.77], [7.027, 0.352, 10.666], [3.389, 2.322, 13.091], [9.174, 3.235, 11.756], [8.926, 6.031, 7.922], [8.643, 1.626, 8.86], [3.774, 10.405, 6.638], [4.152, 3.26, 12.069], [7.613, 7.645, 13.175], [4.245, 7.67, 7.869], [7.83, 5.786, 5.557], [5.346, 8.791, 10.028], [1.404, 4.589, 6.421], [7.11, 6.128, 12.962], [10.095, 8.678, 11.473], [8.938, 6.659, 6.412], [8.978, 0.225, 6.64], [1.212, 3.426, 15.243], [2.813, 1.052, 8.719], [0.06, 4.891, 10.195], [2.263, 2.281, 9.723], [9.8, 0.129, 14.048], [2.189, 5.33, 12.518], [6.676, 8.747, 12.381], [8.029, 9.513, 7.197], [2.831, 9.839, 17.053], [9.548, 1.566, 22.424], [4.3, 9.4, 21.323], [0.801, 7.961, 22.848], [6.049, 1.565, 22.424], [0.784, 3.144, 17.336], [9.548, 6.816, 22.423], [4.327, 9.593, 19.217], [2.55, 8.283, 21.03], [7.798, 9.403, 21.326], [2.549, 6.812, 22.42], [4.156, 4.372, 19.164], [0.796, 5.52, 22.79], [0.799, 4.149, 21.321], [9.708, 5.735, 18.761], [7.794, 5.522, 22.796], [2.526, 0.586, 18.645], [0.768, 9.746, 19.133], [7.8, 2.715, 22.85], [8.922, 7.182, 17.734], [6.049, 3.035, 21.035], [1.899, 0.506, 13.892], [7.8, 7.964, 22.851], [4.298, 7.961, 22.849], [7.797, 4.152, 21.324], [2.568, 2.142, 17.178], [3.922, 0.471, 13.821], [6.183, 0.356, 18.778], [7.856, 9.666, 19.263], [2.549, 3.033, 21.029], [4.297, 2.712, 22.849], [4.545, 8.304, 17.661], [7.794, 0.273, 22.799], [9.537, 0.313, 20.839], [7.784, 4.668, 19.095], [3.724, 9.155, 14.69], [0.801, 2.711, 22.848], [2.544, 0.308, 20.838], [2.469, 5.798, 18.733], [6.009, 3.893, 17.317], [3.04, 7.455, 16.567], [4.466, 2.67, 16.652], [2.091, 5.733, 14.102], [1.943, 5.039, 16.914], [0.79, 1.682, 18.84], [0.799, 9.399, 21.322], [9.548, 8.287, 21.035], [6.044, 0.312, 20.839], [0.796, 0.27, 22.792], [4.299, 4.15, 21.322], [2.545, 5.558, 20.837], [9.673, 1.907, 16.946], [6.19, 7.018, 17.395], [6.049, 6.813, 22.424], [6.043, 5.562, 20.837], [5.84, 5.408, 18.686], [4.578, 1.501, 18.398], [0.866, 6.917, 18.844], [4.299, 0.27, 22.794], [9.637, 4.48, 17.197], [6.05, 8.286, 21.035], [7.632, 3.34, 15.243], [9.536, 5.562, 20.838], [8.025, 3.273, 17.125], [9.56, 0.457, 18.658], [9.548, 3.037, 21.035], [2.549, 1.563, 22.422], [7.761, 8.393, 16.737], [4.298, 5.519, 22.793], [9.252, 9.745, 17.054], [4.21, 6.857, 18.963], [0.88, 4.337, 19.164], [7.65, 1.667, 18.418], [6.896, 4.878, 14.404], [0.116, 8.373, 17.938], [5.538, 5.734, 11.65], [4.964, 1.371, 15.253], [1.548, 2.403, 13.691], [6.194, 2.975, 9.606], [9.769, 0.458, 15.807], [6.111, 9.608, 17.15], [8.221, 5.025, 11.683], [7.716, 8.03, 14.769], [3.826, 4.152, 15.444], [7.805, 1.705, 13.347]]}, "structure_after_r2SCAN": {"cell_angstrom": [10.5, 10.5, 28.0], "elements": "Si O O O O O O Si O Si O O Si O Si Si O O O O O O O Si O Si Si Si O Si O O Si O Si O O O Si Si O O O O O O Si Si O O O O O O Si Si O O O O O Si Si O O O O Si O Si O Si O Hf Hf O Hf Hf Hf O O Hf Hf O O Hf Hf O Hf O O O O O O O Hf O Hf Hf O O O Hf O O O O O O Hf O O Hf O O O Hf O O O Hf O O O Hf O Hf O O O O O O O Hf Hf O Hf Hf O O O O O Li Li Li O Li Ba Li O Li O O Ba", "tags": "0001010101010001011001101010100111000001011010011110001100101100101111101222212122212212112121222111122122112211111112222221122111212121122121111111111111111", "positions_angstrom": [[4.192, 7.309, 6.271], [10.113, 2.678, 6.947], [5.676, 0.878, 5.149], [1.112, 4.121, 12.272], [7.445, 2.252, 6.655], [3.649, 4.886, 12.196], [2.158, 2.069, 6.426], [5.873, 9.694, 11.178], [2.629, 6.923, 6.044], [2.255, 4.734, 15.096], [1.363, 6.406, 8.372], [1.806, 6.398, 11.145], [7.486, 5.762, 8.606], [6.693, 7.176, 8.493], [5.198, 10.013, 5.968], [8.416, 0.226, 9.816], [8.448, 8.192, 6.405], [7.56, 5.064, 10.007], [8.959, 7.828, 12.25], [10.499, 6.681, 6.004], [5.989, 3.708, 5.281], [3.576, 2.858, 10.467], [-0.116, 7.697, 10.103], [3.377, 1.341, 7.222], [0.789, 9.011, 12.298], [1.363, 6.176, 6.744], [0.66, 9.891, 13.674], [5.959, 2.256, 6.032], [4.836, 0.128, 11.979], [1.162, 3.162, 7.107], [6.44, 9.789, 6.99], [0.935, 2.188, 10.665], [0.751, 6.325, 9.886], [9.501, 10.167, 10.86], [8.837, 1.728, 7.252], [5.156, 6.067, 5.912], [8.263, 9.516, 8.808], [6.666, 4.734, 7.652], [5.213, 7.354, 9.109], [0.069, 3.576, 11.125], [4.788, 8.552, 5.365], [5.698, 3.341, 12.041], [4.833, 6.113, 9.978], [4.737, 2.256, 7.132], [1.022, 8.865, 14.944], [1.644, 3.34, 8.663], [6.424, 5.077, 6.058], [2.525, 8.811, 15.54], [6.973, 0.391, 10.584], [3.321, 2.368, 12.992], [9.132, 3.204, 11.669], [8.926, 6.031, 7.922], [8.643, 1.626, 8.86], [3.774, 10.405, 6.638], [4.102, 3.33, 12.012], [7.543, 7.692, 13.075], [4.245, 7.67, 7.869], [7.83, 5.786, 5.557], [5.31, 8.813, 9.967], [1.404, 4.589, 6.421], [6.984, 6.194, 12.897], [10.021, 8.662, 11.367], [8.938, 6.659, 6.412], [8.978, 0.225, 6.64], [1.177, 3.523, 14.977], [2.813, 1.052, 8.719], [-0.009, 4.886, 10.106], [2.258, 2.279, 9.715], [9.756, 0.12, 13.826], [2.12, 5.404, 12.376], [6.634, 8.83, 12.3], [8.029, 9.513, 7.197], [2.763, 9.907, 16.764], [9.511, 1.713, 22.085], [4.263, 9.546, 20.984], [0.764, 8.107, 22.508], [6.012, 1.711, 22.086], [0.759, 3.277, 17.064], [9.511, 6.962, 22.084], [4.296, 9.749, 18.887], [2.513, 8.43, 20.692], [7.761, 9.549, 20.987], [2.512, 6.959, 22.081], [4.12, 4.52, 18.802], [0.759, 5.666, 22.451], [0.762, 4.296, 20.982], [9.697, 5.869, 18.436], [7.757, 5.669, 22.457], [2.482, 0.705, 18.329], [0.733, 9.886, 18.803], [7.763, 2.861, 22.511], [8.895, 7.344, 17.492], [6.012, 3.182, 20.696], [1.84, 0.503, 13.717], [7.763, 8.11, 22.512], [4.261, 8.107, 22.51], [7.761, 4.299, 20.985], [2.528, 2.226, 16.86], [3.863, 0.515, 13.687], [6.135, 0.515, 18.454], [7.797, 9.779, 18.895], [2.512, 3.179, 20.69], [4.26, 2.858, 22.51], [4.534, 8.436, 17.369], [7.757, 0.42, 22.46], [9.5, 0.46, 20.5], [7.758, 4.795, 18.763], [3.691, 9.154, 14.476], [0.764, 2.858, 22.509], [2.508, 0.455, 20.499], [2.465, 5.991, 18.408], [5.978, 4.071, 16.979], [2.997, 7.486, 16.374], [4.432, 2.811, 16.404], [2.011, 5.88, 13.926], [1.93, 5.117, 16.652], [0.762, 1.827, 18.563], [0.763, 9.546, 20.983], [9.511, 8.434, 20.696], [6.007, 0.458, 20.5], [0.759, 0.416, 22.452], [4.262, 4.296, 20.983], [2.509, 5.705, 20.498], [9.644, 2.054, 16.667], [6.18, 7.18, 17.136], [6.012, 6.959, 22.084], [6.006, 5.708, 20.498], [5.818, 5.559, 18.371], [4.536, 1.673, 18.134], [0.841, 7.064, 18.509], [4.262, 0.416, 22.455], [9.617, 4.627, 16.862], [6.013, 8.432, 20.696], [7.564, 3.377, 14.966], [9.5, 5.709, 20.499], [7.997, 3.423, 16.836], [9.539, 0.615, 18.344], [9.512, 3.183, 20.696], [2.512, 1.71, 22.083], [7.743, 8.588, 16.558], [4.262, 5.665, 22.454], [9.275, 9.908, 16.753], [4.214, 7.021, 18.703], [0.854, 4.491, 18.848], [7.604, 1.818, 18.111], [6.57, 4.8, 14.179], [0.089, 8.52, 17.612], [5.477, 5.772, 11.648], [4.942, 1.449, 15.068], [1.473, 2.41, 13.502], [6.192, 2.994, 9.605], [9.783, 0.627, 15.535], [6.051, 9.781, 16.826], [8.156, 5.02, 11.715], [7.698, 8.16, 14.622], [3.8, 4.26, 15.136], [7.709, 1.639, 13.232]]}, "run_times": ["melt and quench of 2 cells with the learned potential PET-MAD, 64 runs (157 atoms): 1,957 to 4,808 s each on 4 vCPUs (AMD EPYC, Intel Xeon).", "r²SCAN relaxation, 126 runs (157 atoms): 85 to 944 s each on 16 vCPUs (AMD EPYC, Intel Xeon).", "HSE06 single point, 4 runs (157 atoms): 383 to 562 s each on 16 vCPUs (AMD EPYC)."]}